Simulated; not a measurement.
{"step": "cyclo[C(CH2CH3)(SiCl)CHCHCHCH]* → cyclo[C(CH2CH3)(Si)CHCHCHCH]* + Cl*", "face": "CoSi₂(111)", "about": "Part of a network of reactions for the thermal atomic layer deposition of CoSi2 on itself. The slab was cut from the crystal at rev-vdW-DF2's lattice (a = 5.349 Å), and is 10.7 Å thick, with its lowest 50% of atoms held and Si outermost. In rev-vdW-DF2 it had the lowest surface energy of 18 endings of 9 low-index faces that aren't polar, each in its smallest cell, at chemical potentials midway between those of the film's equilibria with its two neighbouring solids. In rev-vdW-DF2's tests of this slab with Cl, CO and an adatom, a finer k-mesh than the energies' moved an energy of adsorption by up to 0.02 eV (1.6%), a wider cell (where the site was the same) by 0.01 eV (1.2%), and more held layers by 0.09 eV (7.5%), where the percentages are of those energies' mean size.", "method": "Plane-wave PAW DFT in our DFT code. rev-vdW-DF2 made the structures and vibrations, from starts that learned potentials proposed, and r²SCAN+rVV10, optB88-vdW and RPBE are single points on those structures. optB88-vdW is close kin to rev-vdW-DF2, so their agreement shows little, and RPBE has no dispersion, so it binds large fragments too weakly. A star marks what is adsorbed. Each fragment is alone in its cell on a clean face, where a film that grows is crowded and rough. Energies are electronic, with no zero-point energy unless they say so. The slab is Co36Si72, with its lowest 54 atoms held, in a cell of 1.12 nm² by 30 Å, with a dipole correction. Its k-mesh is 2×2 shifted for structures and 3×3 shifted for energies, which are extrapolated from a Gaussian smearing of 0.2 eV. Each energy had a search for lower electronic states. rev-vdW-DF2's also tested for a magnet, and the other methods have spin only where it found one. Wavenumbers are with the slab held still, so by the reduced mass the stretch of a bond to one of its atoms is too low, by up to about half where that atom is much the lighter. Reactants and products are each at their lowest found, and apart, from runs that aren't among those timed here. Atoms count as bonded within 1.22 times the sum of their covalent radii plus 0.1 Å, and hollows of different stacking aren't told apart.", "search": "The learned potential PET-MAD began 18 scans and 40 guesses with the bonds half made, and refined the lowest, which it also tried at 24 other places. Another learned potential climbed from 32 copies of the lowest tops. DFT tried 4 of the lowest paths, and a lower one may exist. Moves between sites and conformers are taken to be faster than the step. One calculator jumped between all these structures, which is the likely cause of any warning on its trajectory's energy.", "known_errors": ["Against 15 barriers of small molecules on Ru, Rh, Ir and NiAl, derived from measurements (three are those of functionals that match molecular beams, one of them RPBE), the mean absolute error was 0.41 eV (46% of the mean size) in rev-vdW-DF2, 0.50 (55%) in r²SCAN+rVV10, 0.35 (39%) in optB88-vdW and 0.16 (18%) in RPBE. On average rev-vdW-DF2 put the 7 from the gas 0.56 eV (77%) too low, the 5 splittings on the surface 0.29 eV (31%) too low and the 3 recombinations 0.28 eV (22%) too high. In rev-vdW-DF2, 29 differences between them of over 0.2 eV (0.87 on average) were 58% off, and 86% had the right sign. So rev-vdW-DF2 missed our pass mark (0.2 eV and 25%, with differences under 50% off and 85% right in sign). RPBE met it. Trends between faces are barely tested. No measured case had a halogen, a precursor or a large ligand, or was on Mo or a silicide.", "A random 162 steps were searched again on PET-MAD alone, about three times as hard and from another seed. In rev-vdW-DF2 its top was over 0.1 eV lower (about 14% of a typical barrier) in 24, and that much higher in 11. Only 10 of the lower ones were converged saddles that lead to the products, and those were at most 0.5 eV lower.", "As a test of the program alone, VASP made r²SCAN+rVV10 single points on the same structures for 1099 steps of smaller fragments without spin. Its barriers differed from our DFT code's by a mean 0.004 eV (0.6% of their mean size), and by at most 0.03."], "outcome": "The top is a saddle that was converged on DFT's forces, with a negative curvature along its mode. DFT relaxations from its two sides gave the structures before and after it. Those could stop at 0.05 eV/Å, so either may be a shelf and no true minimum.", "reaction_energy_eV": {"rev-vdW-DF2": 0.01, "r²SCAN+rVV10": -0.13, "optB88-vdW": 0.14, "RPBE": -0.51, "range": "0.65 eV, 329% of their mean size (0.27 eV without RPBE)", "signs": "differ"}, "in_rev-vdW-DF2": {"apart": {"cyclo[C(CH2CH3)(SiCl)CHCHCHCH]*": "Si to 1 Co and 1 Si; C to 1 Si (×2)", "cyclo[C(CH2CH3)(Si)CHCHCHCH]*": "Si to 3 Co and 4 Si", "Cl*": "Cl to 1 Co and 1 Si"}, "along_the_path": {"before": {"eV_against_the_top_on_the_structures_mesh": -0.93, "parting_Si9–Cl10_Å": 2.1, "bonded": "Si to 1 Co and 1 Si; C to 1 Si (×2)"}, "top": {"eV_against_the_top_on_the_structures_mesh": 0.0, "parting_Si9–Cl10_Å": 3.11, "bonded": "Si to 1 Co and 2 Si; Cl to 1 Co and 1 Si; C to 1 Si (×2)"}, "after": {"eV_against_the_top_on_the_structures_mesh": 0.0, "parting_Si9–Cl10_Å": 3.17, "bonded": "Si to 1 Co and 2 Si; Cl to 1 Co and 1 Si; C to 1 Si (×2)"}}, "at_the_top": {"bonds_to_the_slab_Å": {"Si9–Co(s)": [2.16], "Si9–Si(s)": [2.32, 2.79], "Cl10–Si(s)": [2.26], "Cl10–Co(s)": [2.63], "C15–Si(s)": [2.02], "C17–Si(s)": [2.02]}, "own_bonds_Å": {"C1–C5": 1.53, "C5–C8": 1.53, "C8–Si9": 1.96, "C8–C11": 1.49, "C11–C13": 1.35, "C13–C15": 1.48, "C8–C17": 1.56, "C15–C17": 1.58}, "bader_charge_e": -1.3, "bader_charges_e": {"C1": 0.01, "C5": 0.06, "C8": -0.54, "Si9": 0.85, "Cl10": -0.65, "C11": -0.06, "C13": -0.03, "C15": -0.5, "C17": -0.54}, "work_function_eV": {"clean": 5.15, "with_it": 4.3}, "d_band_centre_of_the_bonded_atoms_when_clean_eV": -1.26, "largest_move_of_a_slab_atom_Å": 0.28, "wavenumbers_cm-1": "19 74 83 92 95 138 152 174 201 223 240 270 290 316 340 408 478 549 606 660 745 756 768 798 861 910 927 984 994 1006 1034 1068 1075 1097 1132 1166 1195 1256 1309 1318 1366 1424 1441 1446 1566 2893 2901 2908 2921 2944 2986 3008 3075 3096", "structure_Å": "C1 0.00 0.00 3.27; H2 -0.54 0.73 2.64; H3 0.49 0.57 4.08; H4 0.79 -0.45 2.65; C5 -0.94 -1.05 3.86; H6 -0.38 -1.74 4.51; H7 -1.70 -0.56 4.50; C8 -1.68 -1.92 2.83; Si9 -2.64 -0.91 1.46; Cl10 -3.38 2.09 1.85; C11 -2.65 -2.89 3.41; H12 -3.38 -2.60 4.16; C13 -2.51 -4.13 2.89; H14 -3.13 -4.99 3.16; C15 -1.47 -4.20 1.84; H16 -0.72 -4.99 2.03; C17 -0.79 -2.77 1.88; H18 0.22 -2.88 2.33; Co(s) -2.18 -0.58 -0.63; Si(s) -0.40 -1.88 0.11; Si(s) -4.34 -1.77 0.13; Co(s) -4.19 2.61 -0.59; Si(s) -2.20 1.59 -0.01; Si(s) -2.24 -4.86 0.09"}}, "doubts": ["Some of these results are doubtful; see the notes after them."], "notes_on_the_results": {"doubts": ["On a rigid slab the saddle has no imaginary mode, so its lowest one is left out of the rates."]}, "run_times": ["a search for a fragment's poses with the learned potential PET-MAD (126 atoms): 2,169 s on 16 vCPUs (Intel Xeon).", "a search for a step's saddles with the learned potential PET-MAD (126 atoms): 1,652 s on 16 vCPUs (AMD EPYC).", "rev-vdW-DF2 search for a saddle and its ends in our DFT code, with the learned potential PET-MAD choosing the steps, 2 runs (126 atoms): 510 to 1,314 s each on 16 vCPUs (AMD EPYC).", "rev-vdW-DF2 relaxation of a slab in our DFT code (108 atoms): 32 s on 16 vCPUs (AMD EPYC).", "rev-vdW-DF2 single point on a slab in our DFT code, with a search for lower electronic states, 3 runs (108 to 126 atoms): 27 to 754 s each on 16 vCPUs (AMD EPYC, Intel Xeon).", "r²SCAN+rVV10 single point on a slab in our DFT code, with a search for lower electronic states, 2 runs (108 to 126 atoms): 159 to 429 s each on 16 vCPUs (AMD EPYC).", "optB88-vdW single point on a slab in our DFT code, with a search for lower electronic states, 2 runs (108 to 126 atoms): 43 to 249 s each on 16 vCPUs (AMD EPYC, Intel Xeon).", "RPBE single point on a slab in our DFT code, with a search for lower electronic states, 2 runs (108 to 126 atoms): 38 to 53 s each on 16 vCPUs (AMD EPYC).", "searches for saddles and their ends with a learned potential, and not DFT (126 atoms): 22 s on one shared H100.", "rev-vdW-DF2 force constants of an adsorbate by finite differences in our DFT code, 3 runs (126 atoms): 705 to 1,702 s each on 16 vCPUs (AMD EPYC, Intel Xeon)."]}